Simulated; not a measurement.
{"formula": "Bi2Ru2O7", "space_group": "Fd-3m", "property": "barrier to an atom's migration", "of": {"atom": "O", "mechanism": "vacancy", "path": "the easiest"}, "method": {"name": "r²SCAN in a supercell, on paths from nudged elastic bands in the learned potential PET-OMat", "program": "The DFT code, with UPET 0.3.1 and ASE 3.30 for the paths"}, "notes": ["The barrier is the least energy, above the lowest form of one isolated vacancy, at which the hops that were found join into an endless path. The energy to make the vacancy, its binding to other defects, and zero-point motion are left out.", "The supercell has 88 atoms and repeats every 10.3 Å, with the crystal's lattice held. The vacancy is neutral, since the crystal comes out as a metal. If the real one has a gap, its vacancy may be charged, and have another barrier.", "The potential's own figures and the size corrections come from structures that the learned potential PET-OMat relaxed and DFT didn't. The potential was trained on PBE.", "Each energy has its own size correction, for the strain between the defect and its periodic copies, which the potential finds in a cell of 176 atoms.", "PET-OMat takes no spins as input, and learned mostly from parallel ones.", "An element's sites are numbered in the order in which the structure lists them.", "The search follows a limited number of forms and hops, and can miss a lower path.", "Fixed settings of the search for hops, unless a run says otherwise: BFGS relaxes the defect's forms to 0.015 eV/Å or for 150 steps, whichever comes first. Each hop is first relaxed halfway along, in up to 5 of the roomiest ways past the atoms in between. Only hops that may bear on a barrier, and a few more, get a band, by one of those ways. Another way gets one only if its middle lies below that band's top, so a lower way can be missed. A band starts with 5 to 9 images between its ends, and has springs of 1 eV/Å² and the improved tangent. FIRE moves it to 0.3 eV/Å or for 25 steps, and then, with its top image climbing and looser limits for the others, to 0.04 eV/Å or for 80 steps. A band that passes a resting place is split there. A top image that hasn't settled is then moved on its own, by BFGS. A hop is given up if its ends relax to other places, if over 0.12 eV/Å is left on its top image, or if an atom jumps over 2.2 Å between images. In a larger cell BFGS relaxes each form and saddle to 0.01 eV/Å or for 110 steps, with a saddle kept from moving along its band. Any band still running 120 minutes into the search is stopped, and so is any relaxation at 180 minutes.", "Fixed settings of DFT's correction of a hop: it takes up to 10 quasi-Newton steps, which start from the potential's force constants and move no atom over 0.2 Å. They end once the next is predicted to change the energy by under 0.02 eV, or 0.06 after the last that is allowed, and that change is added. A saddle whose first forces reach 0.15 eV/Å (rms) is also tested by a step off it, if any step is left.", "The values leave out spin–orbit coupling.", "The remaining notes are on the crystal's structure and ground state.", "Without a U, r²SCAN can turn an insulating oxide or halide with moments into a metal.", "The magnetic orders were compared without spin–orbit coupling, which is strong on Ru, and can change which is lowest.", "r²SCAN can give a metal moments that are too large, or that the real one lacks, and can choose the wrong order."], "caution": "The crystal's structure or ground state is in some doubt; see the notes after the results.", "structure": {"origin_choice": 2, "cell": {"a": 10.333}, "sites": [["Bi", "16c", 0, 0, 0], ["Ru", "16d", 0.5, 0.5, 0.5], ["O", "8a", 0.125, 0.125, 0.125], ["O", "48f", 0.4221, 0.125, 0.125]], "relaxed_in": "r²SCAN", "starting_structure": "a calculated one from the Materials Project"}, "values": {"barrier_eV": 3.2, "path_crosses_the_crystal": "in all three directions", "hops_calculated_in_DFT": [{"between": "O1 and O2", "length_Å": 3.07, "direction": "along ⟨100⟩", "saddle_above_the_lowest_form_eV": 2.93}, {"between": "O1 and O2", "length_Å": 3.69, "saddle_above_the_lowest_form_eV": 3.2}, {"between": "O2 and O2", "length_Å": 2.67, "saddle_above_the_lowest_form_eV": 3.39}, {"between": "O2 and O2", "length_Å": 2.96, "direction": "along ⟨110⟩", "saddle_above_the_lowest_form_eV": 3.51}], "neighbours_of_the_moving_atom": {"at_the_limiting_saddle": "3 Bi at 2.15 to 2.21 Å and 3 Ru at 3.17 to 3.55 Å", "nearest_other_atom_there": "O at 2.59 Å", "nearest_Bi_there_had_they_not_moved": "1.77 to 2.48 Å", "nearest_Bi_when_it_is_on_its_lattice_site": "2 at 2.55 Å"}, "size_correction_in_the_barrier_eV": 0.05, "by_the_learned_potential_alone": {"barrier_eV": 2.99, "energies_along_the_limiting_hop_without_size_correction_eV": [0.0, 0.19, 0.88, 2.12, 2.73, 2.87, 2.94, 2.6, 2.17], "limiting_hop_bows_by_Å": 0.3}}, "ground_state": {"method": "r²SCAN", "program": "dft", "energy_above_hull_meV_per_atom": 8, "magnetic_order": "antiferromagnetic"}, "notes_on_the_results": {"notes": ["As the potential relaxes it, without DFT, the vacancy is lowest at O1. It is 2.22 eV higher at O2.", "The supercell's net moment is 0.3 μB with the vacancy at rest, and 0.1 at the saddle. Each was started from one pattern of spins, and other states of the spins or orbitals, which weren't searched, could shift the barrier.", "On the potential's vacancy and saddle, r²SCAN found forces of 0.26 eV/Å (rms). Relaxing them in r²SCAN moved atoms by up to 0.17 Å. That took 5 steps for the vacancy and 6 steps for the saddle.", "In the supercell the potential has 2.94 eV for the saddle that limits its own easiest path, and on the same structures, with no atom moved, a second potential, MACE-MPA-0, has 2.52 eV.", "The remaining notes are on the crystal's structure and ground state.", "One compound that might be among its lowest competing phases, Bi₁₅Ru₁₆O₅₅ (from the Materials Project, space group Cm, with 172 atoms in its primitive cell), went uncalculated, so the energy above the hull may be too low.", "In its magnetic order, a distortion shifts atoms by up to 0.01 Å, which is averaged out in the structure that is given."]}, "run_times": {"this_property": ["The learned potential PET-OMat, relaxations and nudged elastic bands for a vacancy's hops, then single points of the smaller cell in MACE-MPA-0 (87 atoms, at least 4 paths, minima and saddles relaxed again with 175 atoms): 7.0 min on 16 vCPUs (AMD EPYC).", "The learned potential PET-OMat, finite-difference Hessian to precondition DFT's steps, 5 runs (87 atoms): 44 to 71 s each on 4 vCPUs, summing to 5.0 min.", "r²SCAN single point, 33 runs (87 atoms, 54 k-points, spin-polarised): 5.8 to 10 min each on 16 vCPUs (AMD EPYC), summing to 4.2 h.", "Together these used 69 vCPU-hours."]}}